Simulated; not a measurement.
{"formula": "Ba2AlSbSe5", "space_group": "Cmc2_1", "property": "point defect", "of": {"defect": "Al vacancy"}, "method": {"name": "HSE06 supercell at one k-point, with the atoms held where r²SCAN+rVV10 left them after a search in PBEsol, and corrected for its size", "program": "VASP 6.6.1, with our DFT code for the band gap and the permittivities, and pydefect 0.10.1 for the correction", "known_error": "This sort of defect wasn't checked systematically, but donors' levels deeper than 0.1 eV were 0.3 eV from measured ones on average, and anion vacancies' 0.5 eV; it binds localised holes less deeply than our study in r²SCAN, by up to 2 eV in the widest gaps."}, "notes": ["Charges from +3 to −3 were calculated, in a supercell of 54 atoms whose images lie 11.2 Å apart. There, at one mean-value k-point, away from Γ, VASP relaxed 46 defect structures with PBEsol, and then, with r²SCAN+rVV10, the best at each charge that the defect held. A relaxation stops, often at its first step in the second functional, once it is predicted to gain under 4 meV more in the first or 8 meV in the second, and that gain is counted. One that runs out of steps may have up to 50 meV left. The size correction (after Kumagai and Oba) uses a static permittivity of 16 to over 200 by axis.", "At a charge of −1 or above, the vacancy's holes can bond the anions around it in many ways. So further starting structures brought those anions together, or moved one towards the empty site. The most promising new structures, if any, were also relaxed in r²SCAN+rVV10, and count where it finds them clearly lower. A still lower one isn't ruled out.", "The remaining notes are on the crystal's structure and ground state.", "The gap in r²SCAN+rVV10 is typically 20 to 30% too narrow, by our tests."], "caution": "Some of these results are doubtful; see the notes after them.", "values": {"host_band_gap_eV": 1.92, "stable_charges": null, "transition_levels": [{"charges": "+1/-1", "above_valence_band_eV": null, "below_conduction_band_eV": null}, {"charges": "-1/-3", "above_valence_band_eV": 0.77, "below_conduction_band_eV": 1.15}]}, "structure": {"cell": {"a": 4.199, "b": 18.597, "c": 13.451}, "sites": [["Ba", "4a", 0, 0.1157, 0], ["Ba", "4a", 0, 0.1297, 0.3587], ["Al", "4a", 0, 0.4472, 0.2663], ["Sb", "4a", 0, 0.2039, 0.6548], ["Se", "4a", 0, 0.0251, 0.6747], ["Se", "4a", 0, 0.291, 0.0149], ["Se", "4a", 0, 0.3207, 0.3102], ["Se", "4a", 0, 0.3435, 0.6776], ["Se", "4a", 0, 0.494, 0.9211]], "relaxed_in": "r²SCAN+rVV10", "starting_structure": "a calculated one from the Alexandria database"}, "ground_state": {"method": "r²SCAN+rVV10", "program": "our DFT code", "energy_above_hull_meV_per_atom": 13, "magnetic_order": "none"}, "notes_on_the_results": {"notes": ["VASP then ran HSE06 on five of the defect's structures and on the perfect cell, with the atoms held. Those are the states that were stable in r²SCAN or might become so, and the hybrid hasn't tested any other charge. The valence-band top is the perfect cell's highest level, moved by r²SCAN's step from its k-point to the true top, and the gap of 1.9 eV is HSE06's by our DFT code. These values leave out spin–orbit coupling, which narrows the ground state's gap by 0.07 eV.", "As the Fermi level rises through the gap, the defect's charge seems to go from +1 to −1, then −3. (+1/−1) isn't settled: at a charge of 0, its hole might trap itself in so polar a crystal, and no distortion that would trap it was calculated. Whatever that state's energy, the charges +1 and −1 cross 0.72 eV above the valence-band top and 1.19 eV below the conduction-band bottom, so the acceptor level is at least that deep. The charge of +1 may not be stable at all, since the state at a charge of 0 may lie lower. (−1/−3) lies 0.77 eV above the valence-band top and 1.15 eV below the conduction-band bottom. It takes more than one electron at once (negative U), and there the charge −2 lies 0.30 eV higher.", "Counting from the valence-band top, the study from r²SCAN+rVV10's energies, in the same gap, has (+1/−2) unsettled at 0.59 eV; (−2/−3) at 0.69 eV. That study's energy at a charge of −2 isn't plain r²SCAN's, whose self-interaction tends to spread a carrier. The trapped hole's energy is taken from its orbital, as calculated in the same structure without that carrier.", "At a charge of −3, its 4 nearest Se (at first 2.35 to 2.49 Å away) move about 0.25 Å outwards. At a charge of −1, its 4 nearest Se (at first 2.35 to 2.49 Å away) move by up to 0.4 Å outwards and 0.6 Å inwards, and two Se have formed a bond of 2.40 Å. At a charge of +1, one Se atom nearby moves 2.8 Å, into the empty site, and then has 3 Se at 2.38 to 2.67 Å.", "With self-interaction taken out, the study in r²SCAN traps a hole 0.69 eV from the valence-band top, at a charge of −2. Methods can differ by half an eV or more on such a carrier, even on one structure.", "At a charge of +1 it has in effect become Se on Al's site beside a vacancy of Se. No barrier to that change was calculated, so a plain vacancy may persist, with other levels. Only the nearest neighbours are listed, so longer bonds may be left out."]}, "run_times": {"this_property": ["Our DFT code, r²SCAN single point, 2 runs (18 atoms): 19 s (20 k-points) and 67 s (80 k-points) on 4 vCPUs (AMD EPYC).", "Our DFT code, r²SCAN single point with band energies (18 atoms, 20 k-points, bands at 54 k-points): 28 s on 16 vCPUs (AMD EPYC).", "Our DFT code, r²SCAN single point with band energies, 2 runs (18 atoms, 20 k-points): 30 s (bands at 10 k-points) and 34 s (bands at 13 k-points) on 4 vCPUs (AMD EPYC).", "Our DFT code, HSE06 single point with band energies (18 atoms, 20 k-points, bands at 3 k-points): 4.2 min on 16 vCPUs (Intel Xeon).", "Our DFT code, r²SCAN single point with band energies (18 atoms, 60 k-points, bands at 4 k-points): 44 s on 4 vCPUs (Intel Xeon).", "Our DFT code, r²SCAN DFPT Γ-point phonons, permittivity and Born charges with their ground state (18 atoms, 40 k-points, further k-points of its own for the field's response): 2.8 min on 16 vCPUs (Intel Xeon).", "Our DFT code, r²SCAN DFPT Γ-point phonons with their ground state (18 atoms, 120 k-points): 4.5 min on 16 vCPUs (Intel Xeon).", "pydefect, finite-size charge corrections, 61 runs: 2 to 17 s each on 4 vCPUs (AMD EPYC), summing to 4.4 min.", "Its runs, timed or not, include those on the perfect crystal, and the semilocal search for the defect's structures."]}}